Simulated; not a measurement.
{"formula": "AgCu2TeSe", "space_group": "P2_1/m", "property": "electric field gradients and quadrupole couplings", "method": {"name": "r²SCAN", "program": "dft", "known_error": "In our tests on 74 crystals, 83 quadrupole couplings of various elements lay typically 10% from the measured ones, and within 25% four times in five, though small ones can be far off."}, "notes": ["The gradients are for atoms at rest. Vzz is the tensor's principal value of largest size. A coupling is the size of eQVzz/h, for the isotope's tabulated quadrupole moment Q (Stone, IAEA, INDC(NDS)-0833, 2021). A site's number counts its element's sites in the structure's order.", "Spin–orbit coupling is left out, which can move the gradients at and beside Te. In our tests it moved some heavy elements' by next to nothing, and Bi's in Bi₂Se₃ by over half."], "caution": "Some of these results are doubtful; see the notes after them.", "values": {"sites": {"Ag": {"Vzz_1e21_V_per_m2": -0.41, "asymmetry": 0.01}, "Cu1": {"Vzz_1e21_V_per_m2": -2.5, "asymmetry": 0.35, "Vzz_axis": "along b", "isotope": "63Cu", "quadrupole_coupling_size_MHz": 13.3, "highest_NQR_line_MHz": 6.78}, "Cu2": {"Vzz_1e21_V_per_m2": -1.3, "asymmetry": 0.16, "Vzz_axis": "at 17° to its shortest bond (to Se)", "isotope": "63Cu", "quadrupole_coupling_size_MHz": 6.9, "highest_NQR_line_MHz": 3.47}, "Te": {"Vzz_1e21_V_per_m2": -7.7, "asymmetry": 0.17}, "Se": {"Vzz_1e21_V_per_m2": -14.1, "asymmetry": 0.46}}}, "structure": {"cell": {"a": 6.617, "b": 4.021, "c": 7.862, "beta": 90.34}, "sites": [["Ag", "2e", 0.1983, 0.25, 0.1285], ["Cu", "2e", 0.4858, 0.25, 0.3835], ["Cu", "2e", 0.5065, 0.25, 0.8735], ["Te", "2e", 0.7623, 0.25, 0.1465], ["Se", "2e", 0.7321, 0.25, 0.6163]], "relaxed_in": "r²SCAN", "starting_structure": "a calculated one from the Alexandria database"}, "ground_state": {"method": "r²SCAN", "program": "dft", "energy_above_hull_meV_per_atom": 44, "magnetic_order": "none"}, "notes_on_the_results": {"notes": ["By Löwdin's projections, Cu1's d orbitals hold 9.76 electrons, and dxy + dx²−y² − (dxz + dyz)/2 − dz² is −0.04, with z along the axis of Vzz; Cu2's d orbitals hold 9.79 electrons, and dxy + dx²−y² − (dxz + dyz)/2 − dz² is −0.01, with z along the axis of Vzz. These counts move charge from anions to cations, so they compare only between sites with like neighbours, and to about 0.03 electron. A positive imbalance makes Vzz more positive, but uneven p orbitals, which aren't counted, often outweigh it.", "At Ag, Te and Se, a coarser mesh of k-points may change the gradient by up to a quarter, or by 0.04 × 10²¹ V/m² where it is small."]}, "run_times": {"this_property": ["r²SCAN single point with electric field gradients, 2 runs (10 atoms): 25 s (864 k-points) and 48 s (1,890 k-points) on 16 vCPUs (AMD EPYC).", "r²SCAN single point (10 atoms, 420 k-points): 22 s on 16 vCPUs (AMD EPYC).", "Together these used 25 vCPU-minutes."]}}